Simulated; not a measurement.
{"formula": "Ge", "space_group": "Fd-3m", "property": "the gap in a hybrid whose share of exact exchange follows the crystal's screening", "method": {"name": "a dielectric-dependent hybrid, starting from the crystal as relaxed in r²SCAN", "program": "dft", "run_in": "DD-r²SCANH with spin–orbit coupling", "in_general": "DD-r²SCANH is r²SCAN with a share 1/ε∞ of exact exchange at every range. Elements beyond Ni bring spin–orbit coupling, except beside some lanthanides. Zero-point motion, narrowing wide gaps by up to 1 eV, is omitted. Allowing for both, over 39 solids (Riemelmoser et al., 2026, Nat. Commun. 17, 8323) its mean error was 0.1 eV for gaps under 4.5 eV and 0.4 above. HSE06 rivals it only below 2 eV. The DFT code gives the permittivity and the levels, and our own scripts find the band edges among them.", "caveats": ["This hybrid has no fitted number, but its authors chose r²SCAN as its base by agreement with measured band gaps, and this crystal may have been among those compared."]}, "notes": ["The DFT code calculated the crystal as relaxed in r²SCAN, with no atom moved, in the dielectric-dependent hybrid DD-r²SCANH, which here is r²SCAN with 5.7% exact exchange at every range.", "That share is the inverse of the electronic permittivity, which by perturbation theory in r²SCAN is 17.5."], "structure": {"origin_choice": 2, "cell": {"a": 5.673}, "sites": [["Ge", "8a", 0.125, 0.125, 0.125]], "relaxed_in": "r²SCAN", "starting_structure": "a measured one from the Crystallography Open Database"}, "values": {"band_gap_by_DD-r²SCANH_in_eV": 0.52, "excess_of_the_least_direct_gap_over_the_band_gap_by_DD-r²SCANH_in_eV": 0, "electronic_permittivity_by_r²SCAN": 17.5}, "notes_on_the_results": {"notes": ["Band gap in DD-r²SCANH, with spin–orbit coupling: 0.52 eV, direct, at Γ. Without the coupling the band gap is 0.61 eV."]}, "run_times": {"this_calculation": ["r²SCAN DFPT permittivity and Born charges with their ground state (2 atoms, 9×9×9 k-mesh, 12×12×12 non-uniform k-mesh for the field's response in a reduced basis): 37 s on 4 vCPUs (Intel Xeon).", "r²SCAN-based global hybrid single point (2 atoms, 7×7×7 k-mesh): 4 s on 16 vCPUs (Intel Xeon).", "r²SCAN-based global hybrid single point with band energies (2 atoms, 7×7×7 k-mesh, bands at 3 k-points): 9 s on 16 vCPUs (Intel Xeon).", "r²SCAN+SOC single point with band energies (2 atoms, 6×6×6 k-mesh, with a search for the band edges over many further k-points): 14 s on 4 vCPUs (Intel Xeon).", "r²SCAN-based global hybrid+SOC single point (2 atoms, 7×7×7 k-mesh): 17 s on 16 vCPUs (Intel Xeon).", "Together these used 11 vCPU-minutes."]}}